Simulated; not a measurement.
{"formula": "Li4FeW3O12", "space_group": "P2", "property": "relaxed structure and formation energy", "method": {"name": "r²SCAN+U (U = 2.5 eV on Fe and 3 eV on W)", "program": "dft", "known_error": "On oxides and halides with a U in our tests, it missed measured formation enthalpies by 0.03 eV per atom and volumes by 1% on average. Its competing phases and elements may have used any of our builds. Put on one zero, their energies agreed within 0.13 meV per atom in nine of ten, but about one magnetic run in fifty ended in another state."}, "notes": ["A learned potential took the relaxation's first steps, and DFT finished it. No distortion of lower symmetry was looked for, except any that an order of spins or orbitals brings, so the crystal may be unstable against one.", "The values with spin–orbit coupling rest on a further run, with no atom moved and the spins started along c. All the others leave it out.", "The hull is built from a list of measured and predicted phases of these elements, in the same method. Most of those were relaxed by a learned potential and then loosely by DFT, which in a few left the potential's cell as it was.", "The energies of the metals with a U, and of O₂, F₂ and Cl₂, each have a shift that is fitted to measured formation enthalpies.", "A label such as Li1 counts that element's sites, in the structure's order.", "The formation energy is relative to bcc Li, Fe's fitted energy, W's fitted energy and O₂'s fitted energy.", "The formation energy isn't corrected for spin–orbit coupling.", "In our tests on oxides, the gap in r²SCAN with a U missed measured ones by 0.5 eV on average, and was about as often too wide as too narrow.", "r²SCAN+U can choose the wrong magnetic order, or give one to a crystal that really has none."], "caution": "Some of these results are doubtful; see the notes after them.", "structure": {"cell": {"a": 4.934, "b": 8.823, "c": 4.993, "beta": 90.61}, "sites": [["Li", "1a", 0, 0, 0], ["Li", "1b", 0, 0.3509, 0.5], ["Li", "1c", 0.5, 0.8702, 0], ["Li", "1d", 0.5, 0.5083, 0.5], ["Fe", "1a", 0, 0.6025, 0], ["W", "1b", 0, 0.7659, 0.5], ["W", "1c", 0.5, 0.311, 0], ["W", "1d", 0.5, 0.0845, 0.5], ["O", "2e", 0.1912, 0.8071, 0.8095], ["O", "2e", 0.2269, 0.6318, 0.3415], ["O", "2e", 0.2601, 0.9535, 0.3467], ["O", "2e", 0.2643, 0.4397, 0.839], ["O", "2e", 0.2951, 0.2694, 0.3114], ["O", "2e", 0.2968, 0.128, 0.8087]], "relaxed_in": "r²SCAN+U (U = 2.5 eV on Fe and 3 eV on W)", "before_relaxation": {"source": "a calculated one from the Materials Project", "space_group": "P2", "cell": {"a": 5.048, "b": 8.858, "c": 5.119, "beta": 90.66}, "sites": [["Li", "1a", 0, 0, 0], ["Li", "1b", 0, 0.3759, 0.5], ["Li", "1c", 0.5, 0.8719, 0], ["Li", "1d", 0.5, 0.518, 0.5], ["Fe", "1a", 0, 0.611, 0], ["W", "1b", 0, 0.7775, 0.5], ["W", "1c", 0.5, 0.3136, 0], ["W", "1d", 0.5, 0.0974, 0.5], ["O", "2e", 0.1903, 0.8114, 0.8133], ["O", "2e", 0.2231, 0.6372, 0.3446], ["O", "2e", 0.2558, 0.9612, 0.3555], ["O", "2e", 0.2629, 0.4454, 0.8441], ["O", "2e", 0.2967, 0.278, 0.318], ["O", "2e", 0.3015, 0.1318, 0.8155]]}}, "values": {"formation_energy_eV_per_atom": -2.221, "energy_above_hull_meV_per_atom": 55, "band_gap_eV": 1.74, "gap_is_direct": false, "least_direct_gap_eV": 1.86, "density_g_per_cm3": 6.32, "volume_Å3_per_atom": 10.87, "magnetic_order": "ferromagnetic", "kind_of_order_is_decided_in_this_method": false, "net_moment_μB_per_formula_unit": 4.0, "band_gap_with_spin_orbit_eV": 1.71, "dimensions_of_bonding": 3, "is_polar": true, "nearest_neighbours_Å": {"W–O": 1.81, "Li–O": 1.87, "Fe–O": 2.05}, "neighbours": {"Li1": "6 O (2 at 2.09, 2 at 2.17 and 2 at 2.18 Å) [LiO₆ octahedron, angles 76 to 115°]", "Li2": "4 O (2 at 1.89 and 2 at 2.27 Å, the nearest two 135° apart) [LiO₄, with angles of 94, 102, 135 and 140°; 4 more O at 2.84 to 2.89 Å]", "Li3": "6 O (2 at 1.87, 2 at 2.23 and 2 at 2.66 Å, the nearest two 145° apart) [2 more O at 3.03 Å]", "Li4": "6 O (2 at 1.90, 2 at 2.15 and 2 at 2.52 Å, the nearest two 110° apart) [LiO₆ octahedron, uneven bonds, angles 66 to 110°]", "Fe": "6 O (2 at 2.05, 2 at 2.11 and 2 at 2.25 Å) [FeO₆ octahedron, uneven bonds, angles 73 to 97°]", "W1 and W3": "6 O (4 at 1.82 to 1.89 and 2 at 2.13 to 2.23 Å) [WO₆ octahedron, uneven bonds, angles 75 to 101°]", "W2": "6 O (2 at 1.81, 2 at 1.90 and 2 at 2.12 Å) [WO₆ octahedron, uneven bonds, angles 75 to 102°]", "O1": "1 W at 1.84 Å, 2 Li at 1.87 and 2.17 Å and 1 Fe at 2.25 Å", "O2": "1 W at 1.82 Å, 1 Li at 1.90 Å and 1 Fe at 2.05 Å", "O3": "2 W at 1.82 and 2.23 Å and 2 Li at 2.18 and 2.23 Å", "O4": "1 W at 1.81 Å, 1 Fe at 2.11 Å and 2 Li at 2.15 and 2.27 Å", "O5 and O6": "2 Li (1 at 1.89 to 2.09 and 1 at 2.52 to 2.66 Å) and 2 W (1 at 1.89 to 1.90 and 1 at 2.12 to 2.13 Å)"}, "shortest_distances_of_other_pairs_Å": {"Li–Li": 2.72, "Fe–W": 2.88, "Li–W": 3.04, "W–W": 3.2, "Li–Fe": 3.34}, "lowest_mixture_of_other_formulas": [{"formula": "Li2FeW2O8", "space_group": "P-1", "share_of_atoms": 0.65, "formation_energy_eV_per_atom": -2.226, "structure_is_from": "the Materials Project"}, {"formula": "Li2WO4", "space_group": "I4_1/amd", "share_of_atoms": 0.35, "formation_energy_eV_per_atom": -2.369, "structure_is_from": "the Materials Project"}], "energy_above_that_mixture_meV_per_atom": 55}, "notes_on_the_results": {"notes": ["Another state ties with parallel spins, which are shown by convention.", "The lowest orders that were compared lie within 1 meV per magnetic atom of each other, so in this method the crystal would order only below about 10 K, if at all, unless other pairs of spins couple more strongly.", "Through its 4 to 6 O, each Li shares faces with 0 to 2 Li, edges with 0 to 2 Li, 0 to 1 Fe and 0 to 3 W, and corners with 0 to 4 Fe and 2 to 6 W. Through its 6 O, Fe shares edges with 1 Li and 2 W, and corners with 8 Li and 2 W. Through its 6 O, W1 shares edges with 2 Li and 2 Fe, and corners with 6 Li and 2 W (W–O–W 134°). Through its 6 O, W2 shares edges with 3 Li and 2 W, and corners with 6 Li and 2 Fe. Through its 6 O, W3 shares edges with 3 Li and 2 W, and corners with 6 Li and 2 W (W–O–W 134°).", "Another structure of this formula, one from the Materials Project in space group P1, lies 5 meV per atom above the crystal, which counts as a tie, and its volume is about 6% smaller.", "The magnetic order is undecided, since the lowest states are too close to rank with confidence.", "The gap depends on the order: in r²SCAN+U and on the same k-points, another state, with opposed spins and no net moment, has a gap that is 0.08 eV wider.", "Occupations of the d shells' natural orbitals, out of 1 for each spin, with U = 2.5 eV on Fe and 3 eV on W: Fe, majority 1.00 × 2, 0.99 × 3 and minority 0.96, 0.14, 0.09, 0.04 × 2; W1, 0.40, 0.38, 0.37, 0.36, 0.32 in both spins; W2, majority 0.39 × 2, 0.35, 0.33 × 2 and minority 0.39 × 2, 0.35, 0.32 × 2; W3, 0.40, 0.39, 0.33 × 3 in both spins.", "The electrons with a U may settle in several states, and this is the lowest that a search found in this cell.", "The band gap is indirect, from the zone-boundary point k = (0.5, 0, 0) to Γ. Both edges of the gap belong to the minority spin. The least direct gap within one spin lies at Γ. Here k is in the reciprocal axes of the conventional cell."]}, "run_times": {"relaxation_and_ground_state": ["The learned potential PET-OMat, first guess at the structure, which DFT may not use (20 atoms): 10 s on 4 vCPUs (AMD EPYC).", "r²SCAN+U single point, 9 runs (20 atoms): from 16 s (36 k-points, light settings) to 77 s (48 k-points, spin-polarised) on 4 vCPUs, summing to 5.7 min.", "r²SCAN+U single point, 10 runs (spin-polarised): from 13 s (40 atoms, 16 k-points, light settings) to 2.9 min (40 atoms, 90 k-points) on 16 vCPUs (Intel Xeon), summing to 7.2 min.", "r²SCAN+U search for the lowest filling of the orbitals, 2 runs (20 atoms, 12 k-points, spin-polarised, light settings): 38 s to 7.7 min each on 4 vCPUs (Intel Xeon).", "r²SCAN+U relaxation (20 atoms, 48 k-points, spin-polarised, 8 steps): 52 s on 16 vCPUs (Intel Xeon).", "r²SCAN+U single point with band energies, 3 runs (20 atoms, spin-polarised): from 19 s (36 k-points, bands at 17 k-points) to 73 s (180 k-points, bands at 101 k-points) on 16 vCPUs (Intel Xeon), summing to 2.2 min.", "r²SCAN+U+SOC single point with band energies (20 atoms, 36 k-points, bands at 17 k-points): 44 s on 16 vCPUs (Intel Xeon).", "Together these used 3.9 vCPU-hours."]}}